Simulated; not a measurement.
{"material": "amorphous Si₈₇Ge₁₃ oxide", "nominal_atomic_percent": {"Ge": 4.33, "O": 66.67, "Si": 29.0}, "how_its_cells_were_made": "The learned potential PET-MAD-S 1.6 cooled 6 melts of about 100 atoms (starting temperature 4000 to 4500 K) at 89 to 99 K/ps, with its pressure corrected to DFT's, to 45% of their starting temperature, and then to 300 K in a few ps. VASP, in r²SCAN+rVV10 without spin, then relaxed each glass's atoms and volume at 0 K. Springs kept the hot anions from pairing. So fast a quench leaves more disorder than a real glass has, and the composition may really crystallise or unmix.", "cell": "Number 6 of 6. One cell's values scatter about the glass's.", "atoms_in_the_cell": {"Ge": 4, "O": 66, "Si": 29}, "structure": {"method": "A learned potential's quench, last relaxed in r²SCAN+rVV10 by our DFT code.", "cubic_cell_side_angstrom": 11.657, "positions_angstrom": {"Ge": [[10.85, 10.58, 10.32], [3.5, 6.55, 0.29], [8.91, 9.3, 3.49], [1.15, 5.76, 9.85]], "O": [[5.33, 1.22, 8.08], [0.29, 4.61, 1.87], [9.97, 11.4, 9.06], [5.77, 8.17, 8.72], [6.64, 5.47, 2.53], [4.47, 3.89, 11.45], [0.29, 0.05, 4.1], [10.32, 2.57, 11.2], [8.76, 4.48, 10.23], [10.23, 2.06, 4.21], [9.63, 1.13, 6.84], [3.96, 2.89, 4.29], [9.48, 5.84, 2.41], [2.79, 10.83, 3.76], [10.8, 1.1, 1.8], [7.58, 6.35, 4.44], [4.49, 6.95, 10.57], [0.15, 6.93, 3.02], [10.45, 10.35, 6.67], [11.34, 4.87, 10.15], [5.37, 7.72, 3.58], [0.74, 9.19, 4.15], [0.93, 2.39, 3.18], [10.69, 9.04, 10.81], [3.24, 8.04, 1.14], [5.05, 5.31, 4.71], [6.18, 9.94, 4.73], [0.39, 0.61, 7.63], [1.03, 2.44, 0.55], [2.11, 9.25, 10.78], [6.83, 4.77, 0.26], [3.34, 4.3, 6.43], [2.85, 3.54, 2.03], [2.87, 10.7, 1.12], [5.16, 10.12, 7.05], [9.47, 3.66, 6.19], [1.0, 10.02, 8.6], [5.42, 3.24, 2.1], [8.99, 10.84, 4.39], [4.84, 10.63, 9.52], [9.18, 8.51, 5.09], [4.28, 1.44, 10.36], [6.44, 0.61, 5.93], [10.89, 4.69, 4.25], [7.82, 10.2, 6.76], [2.9, 0.24, 8.29], [10.24, 9.01, 2.46], [4.34, 6.03, 8.12], [4.47, 5.73, 1.46], [4.04, 3.53, 8.87], [10.1, 3.0, 8.62], [1.06, 7.39, 9.2], [8.44, 3.89, 3.78], [1.81, 10.69, 6.11], [1.89, 4.93, 8.52], [7.43, 9.05, 2.62], [3.25, 8.81, 8.43], [5.01, 10.2, 2.47], [5.68, 3.16, 6.2], [7.62, 2.42, 7.64], [0.02, 0.24, 11.12], [6.61, 5.76, 9.46], [3.98, 1.06, 2.38], [2.02, 5.8, 11.37], [0.9, 9.04, 1.51], [6.41, 3.14, 9.95]], "Si": [[11.04, 5.53, 2.87], [0.1, 8.54, 2.8], [4.77, 9.41, 8.45], [3.4, 4.71, 7.99], [11.36, 1.34, 3.32], [7.17, 4.52, 10.36], [6.02, 6.28, 3.87], [1.61, 11.22, 7.62], [6.27, 1.86, 6.95], [1.4, 10.62, 4.54], [3.68, 11.14, 2.45], [6.39, 10.66, 6.14], [4.8, 2.98, 10.17], [1.86, 8.78, 9.27], [10.53, 0.04, 7.57], [4.52, 3.93, 5.39], [5.32, 6.69, 9.22], [11.33, 1.57, 0.32], [9.79, 3.54, 4.62], [1.28, 3.31, 1.89], [4.04, 2.64, 2.69], [9.19, 2.59, 7.36], [8.15, 5.38, 3.23], [5.96, 9.23, 3.33], [4.32, 0.45, 9.08], [10.18, 3.74, 10.06], [5.44, 4.49, 1.04], [2.27, 9.26, 0.72], [9.13, 9.99, 5.82]]}}, "density": {"method": "The volume that VASP's r²SCAN+rVV10 gave after the learned potential's quench.", "known_error": "It was 4% from the measured density (root mean square) in 45 oxide glasses and dense films.", "caution": "Some of these results are doubtful; see the notes after them.", "g_per_cm3": 2.27, "notes_on_the_results": {"caution": ["In this cell, 11% of the volume lies over 2.2 Å from any atom, where another cell of this glass has 3%. Such holes can put the density, the conductivity and the dielectric constants far under a dense film's."]}}, "thermal_conductivity": {"method": "Calculated by the harmonic theory of Allen and Feldman, in r²SCAN+rVV10 without spin, by our plane-wave PAW DFT code. That relaxed the cell's atoms again at its volume, to 0.003 eV/Å, and found its force constants by perturbation theory, at 500 eV and Γ. They were interpolated to 4×4×4 wavevectors, with the long-ranged forces of the Born charges. A mode's diffusivity sums its couplings to the others by the heat flux, and we gave that sum's delta function a Gaussian's standard deviation of 1.5 meV, which is four spacings of the lower half of the modes. The modes have Bose–Einstein statistics, and the structure is frozen at every temperature. Anharmonicity, the long free paths of sound waves, any electrons' heat and a film's interfaces are left out.", "known_error": "It usually reads low, and it failed its check on films. For about 55 bulk oxide glasses at room temperature, it gave a median 0.8 of the measured value, and 0.65 to 1.1 for eight in ten. About a quarter of those were measured as diffusivities, which we multiplied by our own heat capacities. For 19 oxide and nitride films the median was 0.8 too, but that range was 0.5 to 1.6, and it predicted the changes between one laboratory's films no better than assuming none. In–Zn and In–Ga–Zn oxides read 0.45 to 0.75, and no oxide of Hf or Zr could be checked. Other temperatures are nearly unchecked, and the cold values can be much lower still, as Si₃N₄'s was at 100 K.", "at_300_k_w_per_m_k": 0.767, "along_x_y_and_z_at_300_k_w_per_m_k": [0.754, 0.843, 0.705], "by_temperature_w_per_m_k": {"100 K": 0.408, "150 K": 0.549, "200 K": 0.646, "250 K": 0.715, "300 K": 0.767, "400 K": 0.838, "500 K": 0.883, "600 K": 0.913}}, "dielectric_response": {"method": "Perturbation theory in r²SCAN+rVV10 by our DFT code, on a shifted 2×2×2 mesh, with the ions' part from the harmonic modes at Γ. One soft mode can dominate that part in a cell.", "known_error": "These weren't themselves checked against measurements. In 356 oxide cells both constants were a median 2% above those of a method in VASP, whose static constant erred by about 25% against measured oxides. That one was 1.6 to 1.8 times too high for five of nine films with much La or Zr, and only 0.4 to 0.6 of the four highest measured constants, those of Nb₂O₅, SrTa₂O₆, LaLuO₃ and a bismuth borate.", "electronic_dielectric_constant": 2.12, "static_dielectric_constant": 4.06, "mean_born_charges_e": {"Ge": 2.95, "O": -1.58, "Si": 3.19}}, "run_times": ["r²SCAN+rVV10 relaxation, perturbation theory with a field and Allen–Feldman sums in our DFT code (99 atoms): 537 s on 16 vCPUs (AMD EPYC)."]}